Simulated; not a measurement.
{"formula": "Mg30CdZnO32", "space_group": "P4/mmm", "property": "Bader charges", "method": {"name": "r²SCAN, with Bader's analysis of the density", "program": "our DFT code", "known_error": "In our tests on over 100 crystals, our DFT code's and VASP's mean charges of an element differed by 0.01 e in the median, and by about 0.3 e at most, in perchlorates, where our DFT code's match a calculation with all the electrons."}, "notes": ["Sites are numbered by element in the order of the structure's list, and are given only where an element's atoms differ by 0.05 e or more.", "A Bader charge is not an oxidation state: in a salt it's usually smaller, and in an alloy it also counts how the atoms share the space.", "Our own script averages the atoms' charges, and gives any maximum of the density on a bond between two like atoms of a non-metal or metalloid to those atoms.", "The remaining notes are on the crystal's structure and ground state.", "The gap in r²SCAN is typically 20 to 30% too narrow, by our tests."], "values": {"mean_charges_e": {"Mg": 1.74, "Cd": 1.21, "Zn": 1.3, "O": -1.71}, "charges_of_unlike_sites_e": {"O1": -1.66, "O2": -1.67, "O3": -1.74, "O4": -1.74, "O5": -1.66, "O6": -1.74, "O7": -1.67, "O8": -1.74}, "mean_basin_volumes_Å3": {"Mg": 4.5, "Cd": 12.3, "Zn": 8.5, "O": 14.0}}, "structure": {"cell": {"a": 8.455, "c": 8.458}, "sites": [["Mg", "1a", 0, 0, 0], ["Mg", "1c", 0.5, 0.5, 0], ["Mg", "2e", 0, 0.5, 0.5], ["Mg", "2f", 0, 0.5, 0], ["Mg", "4j", 0.2502, 0.2502, 0], ["Mg", "4k", 0.2524, 0.2524, 0.5], ["Mg", "8s", 0.2524, 0, 0.2477], ["Mg", "8t", 0.2503, 0.5, 0.2498], ["Cd", "1b", 0, 0, 0.5], ["Zn", "1d", 0.5, 0.5, 0.5], ["O", "2g", 0, 0, 0.2364], ["O", "2h", 0.5, 0.5, 0.2463], ["O", "4i", 0, 0.5, 0.248], ["O", "4l", 0.2519, 0, 0], ["O", "4m", 0.2635, 0, 0.5], ["O", "4n", 0.2503, 0.5, 0], ["O", "4o", 0.2492, 0.5, 0.5], ["O", "8r", 0.2499, 0.2499, 0.2505]], "relaxed_in": "r²SCAN", "starting_structure": "a calculated one from the Materials Project"}, "ground_state": {"method": "r²SCAN", "program": "our DFT code", "energy_above_hull_meV_per_atom": 17, "magnetic_order": "none"}, "run_times": {"this_property": ["Our DFT code, r²SCAN single point with Bader charges (64 atoms, 5×5×5 k-mesh): 28 s on 16 vCPUs (AMD EPYC)."]}}